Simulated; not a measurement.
{"formula": "RbMn4O8", "space_group": "C2/m", "property": "magnetic ground state among collinear orders", "method": {"name": "r²SCAN+U (U = 1.7 eV on Mn)", "program": "dft", "known_error": "On oxides and halides with a U in our tests, it told rightly whether a magnet has a net moment or is an antiferromagnet in 158 of 184, missed measured ordered moments by 0.3 μB on average, and gave an order to 10 of 11 that really have none. Its competing phases and elements may have used any of our builds. Put on one zero, their energies agreed within 0.13 meV per atom in nine of ten, but about one magnetic run in fifty ended in another state."}, "notes": ["The moments are spins alone, and a site's is that within a sphere whose radius is about 0.4 of its atom's shortest bond.", "A label such as Mn1 counts that element's sites, in the structure's order.", "The polarisation is averaged over about 0.1 eV."], "caution": "Some of these results are doubtful; see the notes after them.", "structure": {"cell": {"a": 13.852, "b": 2.951, "c": 9.828, "beta": 134.5}, "sites": [["Rb", "2a", 0, 0, 0], ["Mn", "4i", 0.1506, 0, 0.4841], ["Mn", "4i", 0.3362, 0, 0.1844], ["O", "4i", 0.0418, 0, 0.7149], ["O", "4i", 0.2925, 0, 0.9442], ["O", "4i", 0.3411, 0, 0.3824], ["O", "4i", 0.3422, 0, 0.6409]], "relaxed_in": "r²SCAN+U (U = 1.7 eV on Mn)", "starting_structure": "a calculated one from the Materials Project"}, "values": {"magnetic_order": "ferromagnetic", "kind_of_order_is_decided_in_this_method": true, "net_moment_μB_per_formula_unit": 13.0, "magnetisation_T": 1.06, "site_moments_μB": {"Mn1": 2.96, "Mn2": 2.91, "O1": -0.05, "O2": -0.08, "O3": -0.06, "O4": -0.08}, "spin_polarisation_at_fermi_level_percent": 100, "whole_band_gap_of_the_insulating_spin_eV": 3.4, "list_of_orders": [{"order": "parallel spins", "energy_meV_per_magnetic_atom": 0}, {"order": "spins opposed in half of the Mn1–Mn1 pairs at 2.95 Å, none of the Mn2–Mn2 pairs at 2.98 Å and none of the Mn1–Mn2 pairs at 3.44 Å", "energy_meV_per_magnetic_atom": 8.3}, {"order": "spins opposed in none of the Mn1–Mn1 pairs at 2.95 Å, all of the Mn2–Mn2 pairs at 2.98 Å and none of the Mn1–Mn2 pairs at 3.44 Å", "energy_meV_per_magnetic_atom": 11.1}]}, "ground_state": {"method": "r²SCAN+U", "program": "dft", "energy_above_hull_meV_per_atom": 3}, "notes_on_the_results": {"notes": ["By their coarse meshes of k-points, the list's energies can be several meV off.", "This is the lowest state found from 27 collinear starts. The list's distances and energies, per Mn, are from rougher runs with fewer k-points, on the structure relaxed from parallel spins. The list leaves out further states, from +12.0 up.", "The electrons with a U may settle in several states, and this is the lowest that a search found in this cell.", "The ground state's Fermi level lies about 0.3 eV above a gap of about 1.2 eV, with 1 electron between them for every 13 atoms. It is a half-metal, with its gap in the minority spin.", "The crystal comes out as a metal with its U, which suits insulators: a U favours moments, and an order of charges or orbitals that would open a gap can be missed."]}}